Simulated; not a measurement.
{"material": "Pm-3m BaNbO₃(100) on Pa-3 PdAs₂(100)", "family": "joints between two conductors", "design": {"substrate": "PdAs2", "film": "BaNbO3", "fit": 1}, "method": "One abrupt interface between two stoichiometric slabs in vacuum, at 0 K, with the film strained to the substrate. Indices are on the axes of each space group's standard setting. Each crystal was relaxed beforehand in r²SCAN+rVV10 in VASP. The learned potential PET-MAD ranked its faces and endings, and with D3 chose the arrangement, and but for magnetic metals and some other magnets set the film's thinning and inner displacements and each slab's far face, which DFT holds as they are. r²SCAN+rVV10 in our DFT code (PAW, 480 eV, dipole correction) relaxed up to 6 Å on each side of the interface, and the same atoms of each slab alone, for up to three pairs of endings. The values are those of the pair with the highest work of separation less the cost of its two cuts, which is the potential's less what the bare slabs gain in DFT.", "check_against_measurements": {"summary": "The works were compared with published values for 30 pairs. The 6 pairs of solid elements, whose values rest on estimated surface energies, were 0.27 J/m² off (root mean square), but the 24 of a metal on a carbide, nitride or boride, mostly measured as liquid drops and then raised by 28% (the median by which the solid metals' calculated surface energies exceed their liquids' measured surface tensions), were 1.3 J/m² too high on average, and their differences hardly beat predicting none (1.15 against 1.26 J/m²). The work functions of 41 faces, nearly all of elements, were 0.31 eV off, and 0.11 eV too low on average. Works between other compounds, and the distance, are unchecked. About a fifth of the library was added after this comparison: most of its magnets, ordered alloys and semimetals, every crystal of over 24 atoms, and those with Pr, Nd or a noble gas.", "properties": {"work of separation": {"bar": "missed, with an error in a change of 1.18 J/m², against a bar of 0.45 and 1.44 for predicting no change", "least_change_taken_as_resolved": "1.45 J/m²"}, "contact potential": {"bar": "missed, with an error in a change of 0.41 eV, against a bar of 0.30 and 0.82 for predicting no change", "least_change_taken_as_resolved": "0.45 eV"}}}, "warnings": ["BaNbO₃ is taken to have no magnetic order, and so has no spin here, whether or not r²SCAN would give it a moment.", "Nothing tests how far the two crystals would react in time, or whether this interface could be grown. Other faces, endings or oxygen contents can give very different values."], "substrate": {"formula": "PdAs2", "space_group": "Pa-3", "lattice_lengths_A": [6.01, 6.01, 6.01], "face": "(100)", "cells_in_the_ending": 1, "outer_planes_before_relaxing": "As₂, Pd₂ at 0.7 Å, As₂ at 1.4 Å", "on_the_relaxed_bare_face": "each element's outermost atom lies at a depth of 0.0 Å for As and 0.8 Å for Pd", "bare_work_function_eV": 5.16}, "film": {"formula": "BaNbO3", "space_group": "Pm-3m", "lattice_lengths_A": [4.087, 4.087, 4.087], "face": "(100)", "cells_in_the_ending": 1, "outer_planes_before_relaxing": "NbO₂, BaO at 2.0 Å", "on_the_relaxed_bare_face": "each element's outermost atom lies at a depth of 0.0 Å for O, 0.0 Å for Nb and 1.8 Å for Ba", "note": "The lattice lengths are the unstrained crystal's, and the bare levels the strained film's.", "bare_work_function_eV": 2.65}, "fit": "2 cells of BaNbO₃(100) on 1 of PdAs₂(100), with [01-1] along [010], in 36.1 Å² and 54 atoms; the film is strained by +4.0% and +4.0% in the plane and −1.9% along its normal", "values": {"work_of_separation_J_per_m2": 1.67, "shortest_distance_across_A": 2.65, "contact_potential_eV": -2.51}, "standard_errors": {}, "definitions": {"work_of_separation_J_per_m2": "The energy to part the interface into two relaxed slabs, with the film still strained.", "shortest_distance_across_A": "The shortest distance between an atom of the substrate and one of the film.", "contact_potential_eV": "The film's work function less the substrate's, on the bare faces that join."}, "search": ["the learned potential PET-MAD, with D3's dispersion, relaxed 32 placings of 2 pairs of endings, and has a work of separation of 1.99 J/m² for this one", "PdAs₂ ends, before relaxing and in one cell of its face, in As₂, Pd₂ at 0.7 Å, As₂ at 1.4 Å", "BaNbO₃ ends, before relaxing and in one cell of its face, in NbO₂, BaO at 2.0 Å"], "other_endings": ["in the same DFT with BaNbO₃ ending in BaO, NbO₂ at 2.0 Å, which ranks 0.26 J/m² behind: contact potential −3.24 eV and work of separation 1.42 J/m², with a bare work function of 1.93 eV for BaNbO₃ and Ba–As nearest across (its joined cell's furthest atom, of Ba, moved 0.57 Å)"], "bonding": "shortest distance across 2.65 Å (Nb–As, the film's atom first); contacts within 1.17 times their covalent radii and 0.7 Å of both atoms' shortest: Nb–As 5.5 per nm² at 2.65 Å", "structure": {"cell_A": [[6.01, 0.0, 0.0], [0.0, 6.01, 0.0], [0.0, 0.0, 35.84]], "symbols": "As As Pd Pd As As As As Pd Pd As As As As Pd Pd As As As As Pd Pd As As Ba O Nb O O Ba O Nb O O Ba O Nb O O Ba O Nb O O Ba O Nb O O Ba O Nb O O", "substrate_atoms": 24, "positions_from_the_learned_potential_A": [[3.78, 3.87, 6.58], [5.23, 0.87, 6.58], [5.96, 3.07, 7.33], [3.05, 0.06, 7.34], [2.32, 2.39, 7.81], [0.68, 5.4, 7.81], [3.71, 5.3, 9.57], [5.3, 2.3, 9.57], [0.01, 6.0, 10.24], [3.0, 3.0, 10.24], [2.3, 0.7, 10.92], [0.71, 3.71, 10.92], [3.71, 3.71, 12.54], [5.31, 0.71, 12.54], [6.0, 3.01, 13.24], [3.01, 0.0, 13.24], [2.3, 2.3, 13.88], [0.71, 5.31, 13.88], [3.75, 5.36, 15.63], [5.27, 2.35, 15.63], [0.02, 0.07, 16.17], [2.99, 3.07, 16.17], [2.29, 0.83, 16.86], [0.72, 3.84, 16.86], [0.02, 1.2, 29.08], [6.01, 4.19, 29.26], [0.01, 4.2, 27.32], [1.51, 5.7, 27.3], [4.52, 5.71, 27.3], [0.01, 1.19, 25.23], [0.01, 4.2, 25.29], [6.01, 4.2, 23.27], [1.5, 5.7, 23.28], [4.52, 5.7, 23.32], [0.02, 1.29, 21.23], [5.92, 4.14, 21.29], [5.95, 4.45, 19.28], [1.37, 5.62, 19.55], [4.54, 5.72, 19.34], [3.02, 4.2, 29.08], [3.0, 1.19, 29.26], [3.01, 1.2, 27.32], [4.51, 2.7, 27.3], [1.51, 2.7, 27.3], [3.01, 4.2, 25.23], [3.01, 1.19, 25.29], [3.02, 1.2, 23.27], [4.51, 2.69, 23.32], [1.52, 2.7, 23.28], [3.0, 4.29, 21.23], [3.1, 1.13, 21.29], [3.07, 1.45, 19.28], [4.48, 2.72, 19.34], [1.64, 2.62, 19.55]], "relaxed_positions_A": [[3.78, 3.87, 6.58], [5.23, 0.87, 6.58], [5.96, 3.07, 7.33], [3.05, 0.06, 7.34], [2.32, 2.39, 7.81], [0.68, 5.4, 7.81], [3.71, 5.3, 9.57], [5.3, 2.3, 9.57], [0.01, 6.0, 10.24], [3.0, 3.0, 10.24], [2.3, 0.7, 10.92], [0.71, 3.71, 10.92], [3.69, 3.72, 12.54], [5.32, 0.71, 12.54], [6.0, 3.01, 13.23], [3.02, 0.01, 13.23], [2.3, 2.3, 13.89], [0.71, 5.31, 13.89], [3.72, 5.43, 15.6], [5.29, 2.43, 15.6], [0.01, 0.14, 16.15], [3.0, 3.14, 16.15], [2.28, 0.91, 16.84], [0.73, 3.91, 16.84], [0.01, 1.19, 29.12], [6.0, 4.19, 29.3], [0.01, 4.2, 27.36], [1.51, 5.7, 27.34], [4.52, 5.7, 27.34], [0.01, 1.19, 25.28], [0.0, 4.19, 25.34], [6.01, 4.18, 23.31], [1.51, 5.69, 23.31], [4.51, 5.69, 23.35], [0.01, 1.27, 21.25], [5.93, 4.14, 21.31], [5.96, 4.44, 19.32], [1.39, 5.61, 19.53], [4.53, 5.7, 19.36], [3.02, 4.2, 29.12], [3.0, 1.18, 29.3], [3.01, 1.19, 27.36], [4.51, 2.69, 27.34], [1.51, 2.69, 27.34], [3.01, 4.19, 25.28], [3.01, 1.19, 25.34], [3.02, 1.18, 23.31], [4.51, 2.68, 23.35], [1.51, 2.69, 23.31], [3.0, 4.28, 21.25], [3.09, 1.14, 21.31], [3.06, 1.44, 19.32], [4.49, 2.69, 19.36], [1.62, 2.61, 19.53]], "largest_force_eV_per_A": 0.024}, "run_times": ["structure search with the learned potential PET-MAD and D3 (54 atoms): 233 s on 16 vCPUs (AMD EPYC).", "r²SCAN+rVV10 relaxation of a slab in our DFT code, 3 runs (30 to 54 atoms): 312 to 1,089 s each on 16 vCPUs (Intel Xeon).", "r²SCAN+rVV10 single point of a slab in our DFT code, 3 runs (30 to 54 atoms): 66 to 551 s each on 16 vCPUs (AMD EPYC, Intel Xeon).", "r²SCAN+rVV10 relaxation of a slab in our DFT code, 2 runs (24 to 54 atoms): 102 to 143 s each on 16 vCPUs (Intel Xeon).", "r²SCAN+rVV10 single point of a slab in our DFT code, 2 runs (24 to 54 atoms): 55 to 133 s each on 16 vCPUs (Intel Xeon)."]}